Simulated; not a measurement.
{"formula": "SrNi4Sb2", "space_group": "R-3m", "property": "relaxed structure and formation energy", "method": {"name": "r²SCAN", "program": "dft", "known_error": "On compounds other than oxides and halides in our tests, it missed measured formation enthalpies by 0.06 eV per atom and volumes by 1.6% on average. Its competing phases and elements may have used any of our builds. Put on one zero, their energies agreed within 0.13 meV per atom in nine of ten, but about one magnetic run in fifty ended in another state."}, "notes": ["A learned potential took the relaxation's first steps, and DFT finished it. No distortion of lower symmetry was looked for, except any that an order of spins or orbitals brings, so the crystal may be unstable against one.", "The values with spin–orbit coupling rest on a further run, with no atom moved. All the others leave it out.", "The hull is built from a list of measured and predicted phases of these elements, in the same method. Most of those were relaxed by a learned potential and then loosely by DFT, which in a few left the potential's cell as it was.", "In our tests the cohesive energies of 22 transition metals missed by 0.4 eV per atom on average, and a compound carries its elements' errors in proportion.", "The states at the Fermi level are averaged over about 0.1 eV.", "A label such as Ni1 counts that element's sites, in the structure's order.", "Our list of phases has no other structure of this formula, so none was compared."], "structure": {"cell": {"a": 4.151, "c": 25.258}, "sites": [["Sr", "3a", 0, 0, 0], ["Ni", "6c", 0, 0, 0.1447], ["Ni", "6c", 0, 0, 0.4522], ["Sb", "6c", 0, 0, 0.244]], "relaxed_in": "r²SCAN", "before_relaxation": {"source": "a guess, made by putting other elements into a known structure and scaling its cell", "space_group": "R-3m", "cell": {"a": 4.226, "c": 24.812}, "sites": [["Sr", "3a", 0, 0, 0], ["Ni", "6c", 0, 0, 0.145], ["Ni", "6c", 0, 0, 0.4456], ["Sb", "6c", 0, 0, 0.2446]]}}, "values": {"formation_energy_eV_per_atom": -0.375, "energy_above_hull_meV_per_atom": 34, "cohesive_energy_eV_per_atom": 4.02, "band_gap_eV": 0.0, "states_at_fermi_level_per_eV_per_atom": 0.51, "unenhanced_sommerfeld_coefficient_mJ_per_K2_per_mol_of_atoms": 1.21, "density_g_per_cm3": 7.48, "volume_Å3_per_atom": 17.94, "magnetic_order": "none", "formation_energy_with_spin_orbit_eV_per_atom": -0.373, "band_gap_with_spin_orbit_eV": 0.0, "states_at_fermi_level_with_spin_orbit_per_eV_per_atom": 0.51, "dimensions_of_bonding": 3, "is_polar": false, "nearest_neighbours_Å": {"Ni–Ni": 2.42, "Ni–Sb": 2.51, "Sr–Sb": 3.29}, "neighbours": {"Sr": "6 Sb at 3.29 Å, 8 Ni (2 at 3.66 and 6 at 3.84 Å) and 6 Sr at 4.15 Å", "Ni1": "6 Ni (3 at 2.48 and 3 at 2.64 Å) and 4 Sb (1 at 2.51 and 3 at 2.77 Å)", "Ni2": "4 Ni (1 at 2.42 and 3 at 2.48 Å) and 3 Sb at 2.51 Å", "Sb": "7 Ni (4 at 2.51 and 3 at 2.77 Å) and 3 Sr at 3.29 Å"}, "lowest_mixture_of_other_formulas": [{"formula": "Ni", "share_of_atoms": 0.4}, {"formula": "NiSb", "space_group": "P6_3/mmc", "share_of_atoms": 0.343, "formation_energy_eV_per_atom": -0.255, "structure_is_from": "the Materials Project"}, {"formula": "Sr5Sb4", "space_group": "Cmce", "share_of_atoms": 0.257, "formation_energy_eV_per_atom": -1.251, "structure_is_by_analogy": true}], "energy_above_that_mixture_meV_per_atom": 34}, "notes_on_the_results": {"notes": ["The formation energy is relative to fcc Sr (ferromagnetic in r²SCAN, unlike the real metal; the moments lower that metal by about 8 meV per Sr atom), ferromagnetic fcc Ni and rhombohedral Sb.", "No lower state came from starting with parallel or opposed spins."]}, "run_times": {"relaxation_and_ground_state": ["The learned potential PET-OMat, first guess at the structure, which DFT may not use (7 atoms): 12 s on 4 vCPUs (AMD EPYC).", "r²SCAN single point, 11 runs: from 6 s (7 atoms, 338 k-points, light settings) to 19 s (14 atoms, 169 k-points, spin-polarised, light settings) on 4 vCPUs, summing to 2.4 min.", "r²SCAN single point (14 atoms, 196 k-points, spin-polarised, light settings): 17 s on 16 vCPUs (AMD EPYC).", "r²SCAN relaxation (7 atoms, 392 k-points, 6 steps): 19 s on 4 vCPUs (Intel Xeon).", "r²SCAN single point with band energies (7 atoms, 432 k-points, bands at 213 k-points): 7 s on 16 vCPUs (AMD EPYC).", "r²SCAN single point with density of states (7 atoms, 196 k-points, 1,568-point k-mesh for the density of states): 14 s on 4 vCPUs (Intel Xeon).", "r²SCAN+SOC single point with density of states (7 atoms, 196 k-points, 1,568-point k-mesh for the density of states): 21 s on 16 vCPUs (AMD EPYC).", "Together these used 24 vCPU-minutes."]}}